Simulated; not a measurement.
{"formula": "Y2IrCuC", "space_group": "P4/mmm", "property": "Bader charges", "method": {"name": "r²SCAN, with Bader's analysis of the density", "program": "our DFT code", "known_error": "In our tests on over 100 crystals, our DFT code's and VASP's mean charges of an element differed by 0.01 e in the median, and by about 0.3 e at most, in perchlorates, where our DFT code's match a calculation with all the electrons."}, "notes": ["A Bader charge is not an oxidation state: in a salt it's usually smaller, and in an alloy it also counts how the atoms share the space.", "Our own script averages the atoms' charges, and gives any maximum of the density on a bond between two like atoms of a non-metal or metalloid to those atoms.", "Electrons between the atoms, as in an electride, count as an atom's unless the density has a maximum there.", "The values leave out spin–orbit coupling."], "values": {"mean_charges_e": {"Y": 1.74, "Ir": -0.91, "Cu": -1.11, "C": -1.45}, "mean_basin_volumes_Å3": {"Y": 15.5, "Ir": 26.0, "Cu": 25.2, "C": 11.5}}, "structure": {"cell": {"a": 4.954, "c": 3.823}, "sites": [["Y", "2e", 0, 0.5, 0.5], ["Ir", "1a", 0, 0, 0], ["Cu", "1c", 0.5, 0.5, 0], ["C", "1b", 0, 0, 0.5]], "relaxed_in": "r²SCAN", "starting_structure": "a calculated one from the Alexandria database"}, "ground_state": {"method": "r²SCAN", "program": "our DFT code", "energy_above_hull_meV_per_atom": 44, "magnetic_order": "none"}, "run_times": {"this_property": ["Our DFT code, r²SCAN single point with Bader charges (5 atoms, 882 k-points): 25 s on 4 vCPUs (Intel Xeon)."]}}